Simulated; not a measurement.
{"formula": "Ba2SiO4", "space_group": "Pnma", "property": "electric field gradients and quadrupole couplings", "method": {"name": "r²SCAN", "program": "dft", "known_error": "In our tests on 74 crystals, 83 quadrupole couplings of various elements lay typically 10% from the measured ones, and within 25% four times in five, though small ones can be far off."}, "notes": ["The gradients are for atoms at rest. Vzz is the tensor's principal value of largest size. A coupling is the size of eQVzz/h, for the isotope's tabulated quadrupole moment Q (Stone, IAEA, INDC(NDS)-0833, 2021). A site's number counts its element's sites in the structure's order.", "The remaining notes are on the crystal's structure and ground state.", "The gap in r²SCAN is typically 20 to 30% too narrow, by our tests."], "caution": "Some of these results are doubtful; see the notes after them.", "values": {"sites": {"Ba1": {"Vzz_1e21_V_per_m2": -9.36, "asymmetry": 0.99, "isotope": "137Ba", "quadrupole_coupling_size_MHz": 53.4, "highest_NQR_line_MHz": 30.8}, "Ba2": {"Vzz_1e21_V_per_m2": 6.49, "asymmetry": 0.82, "isotope": "137Ba", "quadrupole_coupling_size_MHz": 37.0, "highest_NQR_line_MHz": 20.5}, "Si": {"Vzz_1e21_V_per_m2": 0.93, "asymmetry": 0.69}, "O1": {"Vzz_1e21_V_per_m2": 3.31, "asymmetry": 0.25, "Vzz_axis": "towards a neighbouring Si", "isotope": "17O", "quadrupole_coupling_size_MHz": 2.05, "highest_NQR_line_MHz": 0.608}, "O2": {"Vzz_1e21_V_per_m2": 3.31, "asymmetry": 0.13, "Vzz_axis": "along a (towards a neighbouring Si)", "isotope": "17O", "quadrupole_coupling_size_MHz": 2.05, "highest_NQR_line_MHz": 0.612}, "O3": {"Vzz_1e21_V_per_m2": 2.81, "asymmetry": 0.3, "Vzz_axis": "towards a neighbouring Si", "isotope": "17O", "quadrupole_coupling_size_MHz": 1.74, "highest_NQR_line_MHz": 0.513}}}, "structure": {"cell": {"a": 7.521, "b": 5.802, "c": 10.257}, "sites": [["Ba", "4c", 0.0086, 0.25, 0.1943], ["Ba", "4c", 0.339, 0.25, 0.9155], ["Si", "4c", 0.272, 0.25, 0.5794], ["O", "4c", 0.1941, 0.25, 0.4291], ["O", "4c", 0.4885, 0.25, 0.584], ["O", "8d", 0.1928, 0.0189, 0.6498]], "relaxed_in": "r²SCAN", "starting_structure": "a guess, made by putting other elements into another crystal's structure, and relaxing or resizing it with learned potentials"}, "ground_state": {"method": "r²SCAN", "program": "dft", "energy_above_hull_meV_per_atom": 0, "magnetic_order": "none"}, "notes_on_the_results": {"notes": ["By Löwdin's projections, O1's p orbital along the axis of Vzz holds 1.64 electrons, and the two across it 1.73 each on average; O2's p orbital along the axis of Vzz holds 1.63 electrons, and the two across it 1.73 each on average; O3's p orbital along the axis of Vzz holds 1.64 electrons, and the two across it 1.73 each on average. These counts move charge from anions to cations, so they compare only between sites with like neighbours, and to about 0.03 electron. In our tests an imbalance of under 0.2 electron followed the gradient poorly.", "Where the asymmetry is near 1, Vzz's sign and axis say little.", "The remaining notes are on the crystal's structure and ground state.", "The crystal's relaxation began in space group P2_1/c with 28 atoms in the primitive cell, and ended within 0.03 Å of the higher symmetry of space group Pnma."]}, "run_times": {"this_property": ["r²SCAN single point with electric field gradients (28 atoms, 90 k-points): 7 s on 16 vCPUs (AMD EPYC).", "r²SCAN single point (28 atoms, 90 k-points): 22 s on 16 vCPUs (AMD EPYC).", "Together these used 7.7 vCPU-minutes."]}}